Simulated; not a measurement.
{"formula": "Hf2CoRh", "space_group": "P4/mmm", "property": "optical response and colour of a metal", "method": {"name": "r²SCAN", "program": "dft", "known_error": "In our tests on 21 metals, its reflectance near 633 nm missed the measured one by 4 percentage points in the median, but by 19 to 28 in copper, TiN and AuAl₂, and in an earlier test by 38 in VN."}, "notes": ["The spectrum is that of independent particles, without local fields or spin–orbit coupling. The free electrons' damping isn't calculated, but taken as 0.1 eV. The transitions between bands are smeared by 0.1 eV, and their lifetimes, which would smooth peaks and dips, are left out.", "A reflectance is a flat surface's at normal incidence, and the colour is that of its mirror reflection in daylight. They and ε are means over polarisations. The film is free-standing and has that mean ε, and the sunlight is AM1.5G. The sphere is far smaller than the wavelength, and a value for a range is a mean over photon energy. The dip is the lowest clear local minimum from 390 to 750 nm, and its place is only rough.", "These are the figures of the magnetic order that is given, and can change much with that order. The plasma energy and colour can be far off if the moments are false.", "The lowest plasmon is taken as the first energy at which ε₁ rises through zero with an ε₂ under 2, or under 5 if that zero is sharp. The strongest peak of energy loss can lie far higher. Over 8 eV ε₁ often grazes zero, so the plasmon can be many eV wide, and another zero could have counted. Its energy hasn't been tested against measurement.", "The remaining notes are on the crystal's structure and ground state.", "r²SCAN puts the magnetic metals Cr, Fe and Co too low in energy beside many of their compounds, so one that has been made can seem unstable, most of all where that element is among its competing phases.", "r²SCAN can give a metal moments that are too large, or that the real one lacks, and can choose the wrong order."], "structure": {"cell": {"a": 4.533, "c": 3.249}, "sites": [["Hf", "2e", 0, 0.5, 0.5], ["Co", "1a", 0, 0, 0], ["Rh", "1c", 0.5, 0.5, 0]], "relaxed_in": "r²SCAN", "starting_structure": "a calculated one from the Alexandria database"}, "values": {"unscreened_plasma_energy_of_free_electrons_eV": 5.15, "least_unscreened_plasma_energy_over_polarisations_eV": 4.67, "polarisation_of_plasmon_and_onset": "along c", "lowest_plasmon_eV": 13.09, "interband_onset_eV": null, "reflectance_percent": {"450 nm": 46, "550 nm": 43, "633 nm": 45, "650 nm": 44}, "permittivity_at_633_nm": {"ε1": 4.5, "ε2": 15}, "dip_in_reflectance": {"wavelength_nm": 520, "reflectance_percent": 40}, "interband_ε2": {"0.5 eV": 40, "0.75 eV": 31, "1 eV": 21, "1.25 eV": 17, "1.5 eV": 14, "2 eV": 15, "3 eV": 16, "5 eV": 13}, "colour_CIELAB": {"L*": 72, "a*": 5, "b*": -2, "C*": 5}, "sunlight_absorbed_by_an_opaque_piece_percent": 46, "daylight_through_a_10_nm_film_percent": 31, "width_of_hyperbolic_range_eV": 0.0, "absorption_of_a_small_sphere_in_water_um2_per_um3": {"400 to 700 nm": 14, "700 to 1350 nm": 7.9}, "mean_interband_ε2_from_800_to_2500_nm": 23}, "ground_state": {"method": "r²SCAN", "program": "dft", "energy_above_hull_meV_per_atom": 38, "magnetic_order": "ferromagnetic"}, "notes_on_the_results": {"notes": ["The free electrons' plasma energy is 5.15 eV (4.7 across c and 6.0 along c). The plasmon is given for light polarised along c, where the crystal conducts best. That polarisation's ε₁ first rises through zero at 1.75 eV, but with an ε₂ of 11 that is too damped to count as a plasmon. The lowest zero that is sharp, or has little loss, is the plasmon at 13.09 eV.", "Up to 8 eV, the mean ε₂ of the transitions between bands has a local peak of 16 at 2.8 eV. For light polarised along c, the ε₂ of the transitions between bands is already over 1 at 0.3 eV, the lowest energy that is looked at, so no onset is given. A clear window, in which it stays under 1 just above the plasmon, is looked for only where the plasmon lies under 5 eV.", "At 633 nm, depending on the polarisation, it reflects 46% across c and 41% along c, a contrast of 5 points.", "The absorption of a small sphere of it in water has no strong, clear peak between 0.5 and 5 eV, but rises to 39 μm² per μm³ by 5 eV. The sphere's plasmon needs ε₁ near −3.5 and a small ε₂.", "From 1.47 eV to 1.75 eV, ε₁ is negative for one polarisation and positive for another, and that is the widest of several such stretches. But to count as hyperbolic it has to be larger in size than ε₂ in both, and no such range is 0.05 eV wide. Within that stretch it comes nearest at 1.63 eV, where ε is 3.2 + 16i across c and −2.4 + 12i along c."]}, "run_times": {"this_property": ["r²SCAN single point with independent-particle optics (4 atoms, 3,146 k-points, 1,573-point k-mesh for the optics, 87 bands, k·p interpolation between the k-points, spin-polarised): 3.9 min on 4 vCPUs (Intel Xeon)."]}}